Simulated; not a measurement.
{"formula": "ZrS2", "space_group": "P6_3mc", "property": "spontaneous polarisation and its reversal", "method": {"name": "r²SCAN+rVV10, by the Berry phase along a path from a relaxed non-polar structure, at 0 K", "program": "The DFT code, with our own scripts for that structure, the path, the branch and the barrier", "known_error": "In our tests on 22 ferroelectric phases, the polarisation at 0 K was typically 28% from the one measured at finite temperature and usually too high, by half or more in all five with barriers under 5 meV per atom. At worst it was 6.6 times the measured one in SrBi₂Ta₂O₉ and 3.5 times in Sn₂P₂S₆, or 1.9 and 2.3 times other published values, which we took up only after seeing those misses. No measurement tests the barrier or the field."}, "notes": ["The reference was relaxed with its symmetry held, and is given with its own axes, origin and order of sites.", "The reference is the top of the path. Another route could be easier.", "Of three far references that were found, DFT was given only the one that a learned potential, PET-OMat, chose after relaxing each itself. No value here is the potential's.", "The remaining notes are on the crystal's structure and ground state.", "The gap in r²SCAN+rVV10 is typically 20 to 30% too narrow, by our tests."], "caution": "Some of these results are doubtful; see the notes after them.", "structure": {"cell": {"a": 3.677, "c": 11.854}, "sites": [["Zr", "2b", "1/3", "2/3", 0], ["S", "2a", 0, 0, 0.1216], ["S", "2b", "1/3", "2/3", 0.3785]], "relaxed_in": "r²SCAN+rVV10", "starting_structure": "a calculated one from the Open Quantum Materials Database"}, "values": {"spontaneous_polarisation_μC_per_cm2": 0, "switching_barrier_upper_bound_meV_per_atom": 4.2, "polar_well_depth_upper_bound_meV_per_atom": 4.2, "ideal_switching_field_upper_bound_MV_per_cm": null, "reference_band_gap_eV": 1.15, "reference_energy_above_the_crystal_meV_per_atom": 4.2, "reference_structure": {"space_group": "Cmce", "cell": {"a": 3.682, "b": 6.357, "c": 12.017}, "sites": [["Zr", "4a", 0, 0, 0], ["S", "8f", 0, 0.1665, 0.3801]]}}, "ground_state": {"method": "r²SCAN+rVV10", "program": "dft", "energy_above_hull_meV_per_atom": 0, "magnetic_order": "none"}, "notes_on_the_results": {"notes": ["The polarisation is under 0.3 μC/cm², which the calculation doesn't resolve, and is given as 0. The polarisation is the change from the reference, a non-polar structure halfway to the reversed crystal, on the one branch that the Berry phase follows over 7 points of a path from there to the crystal, which are interpolated and not relaxed. It is the charge that this route carries, and one that moves other atoms, or turns whole molecules, can give another size or the opposite sign.", "No switching field is given, since that needs a clear barrier, and a polarisation that is sizeable and grows steadily all along the path.", "The path has a gap at every point that was calculated.", "The search went on to far references, which take a large shear, or a shift of over 1.2 Å for some atom or 0.56 Å as a root mean square. Their paths' values are printed only for comparison, since a real crystal may well not switch by so long a route.", "A far one, in space group P6_3/mmc, lies 210 meV per atom above the crystal. Its unrelaxed path's barrier is 405 meV per atom, and it carries 0.2 μC/cm²."]}, "run_times": {"this_property": ["r²SCAN+rVV10 relaxation, 2 runs (6 atoms, 72 k-points): 9 s (6 steps) and 13 s (12 steps) on 4 vCPUs (AMD EPYC).", "r²SCAN+rVV10 relaxation, 3 runs (6 atoms): from 6 s (300 k-points, 4 steps) to 10 s (128 k-points, 5 steps) on 16 vCPUs (AMD EPYC), summing to 23 s.", "r²SCAN+rVV10 single point with band energies, 4 runs (6 atoms): from 7 s (168 k-points, bands at 30 k-points) to 14 s (72 k-points, bands at 103 k-points) on 4 vCPUs (AMD EPYC), summing to 42 s.", "r²SCAN+rVV10 single point with band energies (6 atoms, 168 k-points, bands at 259 k-points): 10 s on 16 vCPUs (AMD EPYC).", "r²SCAN+rVV10 single point with Berry-phase polarisation, 8 runs (6 atoms): from 24 s (784 k-points) to 44 s (576 k-points) on 4 vCPUs (AMD EPYC), summing to 4.6 min.", "r²SCAN+rVV10 single point with Berry-phase polarisation, 9 runs (6 atoms, 784 k-points): 20 to 27 s each on 16 vCPUs (AMD EPYC), summing to 3.4 min.", "The learned potential PET-OMat, screening of polarisation-switching paths (6 atoms, 3 paths): 16 s on 4 vCPUs (AMD EPYC).", "Together these used 86 vCPU-minutes."]}}